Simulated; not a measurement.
{"formula": "CaIn2As2", "space_group": "R-3m", "property": "band gap", "method": {"name": "HSE06, without phonons or spin–orbit coupling, but for the values that name the coupling", "program": "dft"}, "notes": ["Coordinates of k are in the reciprocal axes of the conventional cell."], "structure": {"cell": {"a": 4.161, "c": 26.511}, "sites": [["Ca", "3a", 0, 0, 0], ["In", "6c", 0, 0, 0.4476], ["As", "6c", 0, 0, 0.265]], "relaxed_in": "r²SCAN+rVV10", "starting_structure": "a calculated one from the Alexandria database"}, "values": {"band_gap_eV": 0.47, "gap_type": "direct", "valence_top_at": "zone-boundary point k = (0, 0, 1.5)", "conduction_bottom_at": "zone-boundary point k = (0, 0, 1.5)", "least_direct_gap_eV": 0.47, "band_gap_with_spin_orbit_eV": 0.46}, "ground_state": {"method": "r²SCAN+rVV10", "program": "dft", "energy_above_hull_meV_per_atom": 0, "band_gap_eV": 0.3, "magnetic_order": "none"}, "notes_on_the_results": {"notes": ["The gap with spin–orbit coupling is HSE06's, less the 0.01 eV that the coupling takes from the gap in r²SCAN on this structure."], "on_the_method": {"known_error": "In our tests on 27 semiconductors to which it gave under 1 eV, HSE06 missed the measured gap by 0.2 eV on average."}}, "run_times": {"this_property": ["HSE06 single point with band energies, 2 runs (5 atoms, 121 k-points, bands at 3 k-points): 20 to 21 s each on 16 vCPUs (AMD EPYC).", "r²SCAN single point, 2 runs (5 atoms): 6 s (100 k-points) and 8 s (392 k-points) on 4 vCPUs (AMD EPYC).", "r²SCAN single point with band energies, 3 runs (5 atoms, 242 k-points): from 5 s (bands at 3 k-points) to 10 s (bands at 104 k-points) on 4 vCPUs (AMD EPYC), summing to 21 s.", "r²SCAN+SOC single point with band energies (5 atoms, 121 k-points, with a search for the band edges over many further k-points): 9 s on 16 vCPUs (AMD EPYC).", "Together these used 16 vCPU-minutes.", "Of these, the runs added for a study of the band edges with spin–orbit coupling (methods run: r²SCAN, r²SCAN+SOC) used 4.7 vCPU-minutes.", "A calculation may also rest on runs that weren't added for it."]}}